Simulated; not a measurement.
{"series": "Crystals in I4mm with 1 Ba, 1 Pt and 1+2 X in the primitive cell: Hall coefficients", "what_changes": "the element X, and at times its site or the structure's type", "about": "These values are gathered from the members' own records, and the series may have further members that aren't given here. A pair of members is compared in the methods that have both. The methods disagree on it if two put it in opposite orders, each by more than any stated margin, and it's otherwise too close to tell if one is within that margin. Signs are counted likewise. A percentage is null where the mean size is within the margin. Agreement between methods doesn't show that they're right.", "quantities": [{"quantity": "the mean weak-field Hall coefficient at 295 K, for equal mean free paths, in 1e-10 m³/C", "methods_and_checks": ["Plane-wave PAW DFT, on perfect crystals at zero pressure, some of which may really be disordered, or stable only at another pressure or temperature. The main method is r²SCAN. Every method takes the main one's 0 K lattice. The transport is semiclassical, and the scattering isn't calculated: all states are assumed to have equal paths. The mean is a third of the Hall tensor's trace, and is negative for electrons. Our Hall coefficients missed their lab check, which was fixed beforehand for equal paths. In 15 nonmagnetic compounds at room temperature, two of them silicides and none an aluminide, the main method's differed from the measured ones by a median 59%, with one sign wrong, and 5 of 14 elements' signs were wrong too. For equal times the compounds' differed by 57%, with no sign wrong. With the phonons' own scattering they differed by 39%, with no sign wrong, in the 14 that gave a value. Most of the measurements are of films or were read off figures, and three doubtful ones were left out. Other studies of three of our worst misses, which we looked for only afterwards, differ from those used by up to tenfold and lie nearer to ours, so these figures may overstate our errors up to twofold."], "members": [{"member": "BaPtSi3 (I4mm)", "r²SCAN": 1.8, "PBEsol": 1.87, "LAK": 1.69, "HSE06": 1.69, "r²SCAN with spin–orbit coupling": 1.64}, {"member": "BaPtGe3 (I4mm)", "note": "For a field along at least one axis, the Hall coefficient's sign depends on the scattering. In r²SCAN its bands' parts of the mean Hall coefficient for equal paths nearly cancel, so unequal scattering could change even its sign.", "r²SCAN": 1.3, "PBEsol": 1.55, "LAK": 1.32, "HSE06": 1.4, "r²SCAN with spin–orbit coupling": 1.38}, {"member": "BaPtSn3 (I4mm)", "note": "In r²SCAN its bands' parts of the mean Hall coefficient for equal paths nearly cancel, so unequal scattering could change even its sign.", "r²SCAN": 2.64, "PBEsol": 2.91, "LAK": 2.59, "HSE06": 2.37, "r²SCAN with spin–orbit coupling": 1.34}], "agreement": {"margin": 0.05, "all methods": {"on_each_member's_sign": {"agree": 3, "disagree": 0}, "on_each_pair's_order": {"agree": 1, "disagree": 1, "too_close_to_tell": 1}}, "PBEsol against r²SCAN": {"on_each_member's_sign": {"agree": 3, "disagree": 0}, "on_each_pair's_order": {"agree": 3, "disagree": 0}, "mean_difference": 0.197, "mean_absolute_difference_as_percent_of_the_mean_size": 10.3, "mean_absolute_difference_in_changes_between_members_as_percent_of_their_mean_size": 14.9}, "LAK against r²SCAN": {"on_each_member's_sign": {"agree": 3, "disagree": 0}, "on_each_pair's_order": {"agree": 3, "disagree": 0}, "mean_difference": -0.0467, "mean_absolute_difference_as_percent_of_the_mean_size": 3.1, "mean_absolute_difference_in_changes_between_members_as_percent_of_their_mean_size": 9.7}, "HSE06 against r²SCAN": {"on_each_member's_sign": {"agree": 3, "disagree": 0}, "on_each_pair's_order": {"agree": 3, "disagree": 0}, "mean_difference": -0.0933, "mean_absolute_difference_as_percent_of_the_mean_size": 8.4, "mean_absolute_difference_in_changes_between_members_as_percent_of_their_mean_size": 27.6}, "r²SCAN with spin–orbit coupling against r²SCAN": {"on_each_member's_sign": {"agree": 3, "disagree": 0}, "on_each_pair's_order": {"agree": 1, "disagree": 1, "too_close_to_tell": 1}, "mean_difference": -0.46, "mean_absolute_difference_as_percent_of_the_mean_size": 26.8, "mean_absolute_difference_in_changes_between_members_as_percent_of_their_mean_size": 103.0}}}, {"quantity": "the mean weak-field Hall coefficient at 295 K, for equal relaxation times, in 1e-10 m³/C", "methods_and_checks": ["Plane-wave PAW DFT, on perfect crystals at zero pressure, some of which may really be disordered, or stable only at another pressure or temperature. The main method is r²SCAN. Every method takes the main one's 0 K lattice. The transport is semiclassical, and the scattering isn't calculated: all states are assumed to have equal times. The mean is a third of the Hall tensor's trace, and is negative for electrons. Our Hall coefficients missed their lab check, which was fixed beforehand for equal paths. In 15 nonmagnetic compounds at room temperature, two of them silicides and none an aluminide, the main method's differed from the measured ones by a median 59%, with one sign wrong, and 5 of 14 elements' signs were wrong too. For equal times the compounds' differed by 57%, with no sign wrong. With the phonons' own scattering they differed by 39%, with no sign wrong, in the 14 that gave a value. Most of the measurements are of films or were read off figures, and three doubtful ones were left out. Other studies of three of our worst misses, which we looked for only afterwards, differ from those used by up to tenfold and lie nearer to ours, so these figures may overstate our errors up to twofold."], "members": [{"member": "BaPtSi3 (I4mm)", "r²SCAN": 3.04, "PBEsol": 2.96, "LAK": 2.87, "HSE06": 3.15, "r²SCAN with spin–orbit coupling": 2.81}, {"member": "BaPtGe3 (I4mm)", "note": "For a field along at least one axis, the Hall coefficient's sign depends on the scattering. In r²SCAN its bands' parts of the mean Hall coefficient for equal paths nearly cancel, so unequal scattering could change even its sign.", "r²SCAN": 3.65, "PBEsol": 3.47, "LAK": 3.82, "HSE06": 3.68, "r²SCAN with spin–orbit coupling": 3.45}, {"member": "BaPtSn3 (I4mm)", "note": "In r²SCAN its bands' parts of the mean Hall coefficient for equal paths nearly cancel, so unequal scattering could change even its sign.", "r²SCAN": 5.06, "PBEsol": 4.75, "LAK": 5.18, "HSE06": 4.84, "r²SCAN with spin–orbit coupling": 4.59}], "agreement": {"margin": 0.05, "all methods": {"on_each_member's_sign": {"agree": 3, "disagree": 0}, "on_each_pair's_order": {"agree": 3, "disagree": 0}}, "PBEsol against r²SCAN": {"on_each_member's_sign": {"agree": 3, "disagree": 0}, "on_each_pair's_order": {"agree": 3, "disagree": 0}, "mean_difference": -0.19, "mean_absolute_difference_as_percent_of_the_mean_size": 4.9, "mean_absolute_difference_in_changes_between_members_as_percent_of_their_mean_size": 11.4}, "LAK against r²SCAN": {"on_each_member's_sign": {"agree": 3, "disagree": 0}, "on_each_pair's_order": {"agree": 3, "disagree": 0}, "mean_difference": 0.04, "mean_absolute_difference_as_percent_of_the_mean_size": 3.9, "mean_absolute_difference_in_changes_between_members_as_percent_of_their_mean_size": 16.8}, "HSE06 against r²SCAN": {"on_each_member's_sign": {"agree": 3, "disagree": 0}, "on_each_pair's_order": {"agree": 3, "disagree": 0}, "mean_difference": -0.0267, "mean_absolute_difference_as_percent_of_the_mean_size": 3.1, "mean_absolute_difference_in_changes_between_members_as_percent_of_their_mean_size": 16.3}, "r²SCAN with spin–orbit coupling against r²SCAN": {"on_each_member's_sign": {"agree": 3, "disagree": 0}, "on_each_pair's_order": {"agree": 3, "disagree": 0}, "mean_difference": -0.3, "mean_absolute_difference_as_percent_of_the_mean_size": 7.7, "mean_absolute_difference_in_changes_between_members_as_percent_of_their_mean_size": 13.4}}}, {"quantity": "the transverse magnetoresistance at 295 K, in 10 T and for a path of 10 nm, in %", "methods_and_checks": ["Plane-wave PAW DFT, on perfect crystals at zero pressure, some of which may really be disordered, or stable only at another pressure or temperature. The main method is r²SCAN. Every method takes the main one's 0 K lattice. The transport is semiclassical, and the scattering isn't calculated: all states are assumed to have equal paths. It's a mean over three axes at right angles, and has no lab check."], "members": [{"member": "BaPtSi3 (I4mm)", "r²SCAN": 1.3, "PBEsol": 1.3, "LAK": 1.2, "HSE06": 1.3, "r²SCAN with spin–orbit coupling": 1.3}, {"member": "BaPtGe3 (I4mm)", "r²SCAN": 1.5, "PBEsol": 1.6, "LAK": 1.4, "HSE06": 1.5, "r²SCAN with spin–orbit coupling": 1.4}, {"member": "BaPtSn3 (I4mm)", "r²SCAN": 2.0, "PBEsol": 2.1, "LAK": 1.9, "HSE06": 2.0, "r²SCAN with spin–orbit coupling": 1.8}], "agreement": {"margin": 0.01, "all methods": {"on_each_member's_sign": {"agree": 3, "disagree": 0}, "on_each_pair's_order": {"agree": 3, "disagree": 0}}, "PBEsol against r²SCAN": {"on_each_member's_sign": {"agree": 3, "disagree": 0}, "on_each_pair's_order": {"agree": 3, "disagree": 0}, "mean_difference": 0.0667, "mean_absolute_difference_as_percent_of_the_mean_size": 4.2, "mean_absolute_difference_in_changes_between_members_as_percent_of_their_mean_size": 14.3}, "LAK against r²SCAN": {"on_each_member's_sign": {"agree": 3, "disagree": 0}, "on_each_pair's_order": {"agree": 3, "disagree": 0}, "mean_difference": -0.1, "mean_absolute_difference_as_percent_of_the_mean_size": 6.3, "mean_absolute_difference_in_changes_between_members_as_percent_of_their_mean_size": 0.0}, "HSE06 against r²SCAN": {"on_each_member's_sign": {"agree": 3, "disagree": 0}, "on_each_pair's_order": {"agree": 3, "disagree": 0}, "mean_difference": 0.0, "mean_absolute_difference_as_percent_of_the_mean_size": 0.0, "mean_absolute_difference_in_changes_between_members_as_percent_of_their_mean_size": 0.0}, "r²SCAN with spin–orbit coupling against r²SCAN": {"on_each_member's_sign": {"agree": 3, "disagree": 0}, "on_each_pair's_order": {"agree": 3, "disagree": 0}, "mean_difference": -0.1, "mean_absolute_difference_as_percent_of_the_mean_size": 6.3, "mean_absolute_difference_in_changes_between_members_as_percent_of_their_mean_size": 28.6}}}]}